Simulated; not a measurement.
{"title": "The residual resistivity of amorphous Ru20Si80", "composition, at.%": {"Ru": 20.0, "Si": 80.0}, "series": ["The residual resistivity of amorphous Ru–Si"], "method": "The Kubo–Greenwood formula, summed by our own script on the levels and velocities of plane-wave PAW DFT in VASP 6.6.1, in r²SCAN, PBEsol and LDA, all on structures that PBEsol relaxed at 400 eV on 2×2×2 k-points. Each method has one self-consistent run on each cell, on 8 other inequivalent k-points, at 400 eV, with a Gaussian smearing of 0.1 eV and the PBE PAW datasets Si and Ru. The runs have no spin, and no moments were tried. A periodic cell conducts perfectly by itself, so each one's conductivity, as a mean over directions, was summed with an added scattering rate η of 0.1 to 0.5 eV (a Lorentzian's half width), and fitted to 1/(ρ + aη) + cη. The result is the cells' mean ρ, and the extrapolation is our own. The atoms are at rest, so it leaves out phonons, as well as grain boundaries, surfaces, spin–orbit coupling and localisation beyond the cell.", "structures found by": "Three glasses of 140 atoms in a cube were quenched on the learned potential PET-MAD-XS, which has no spin, with every mass set to 40 u. Each random packing was held at 4200 K for 4 ps, cooled to 1260 K at a fixed volume, in 20 ps, and then further at zero pressure. The learned potential PET-MAD relaxed its atoms, and PBEsol then relaxed those and its volume. That is a far faster quench than any real one, and a deposited film may be less dense, differently ordered, partly crystalline or of several phases.", "our tests": "We haven't tested the size of the glass's cell, or the speed of its quench.", "lab check": "This method missed its lab check on glasses. r²SCAN (or PBEsol, for one with moments) was off by a factor of 1.5 on average, where our limit for passing is 1.35, against the measured resistivities of 14 amorphous alloys of transition metals with Si, Al or N. It was too low for 12 of them, and sevenfold too low for the richest in Si. It also put two of Ti with Si in the wrong order, among three pairs that differ only in composition. All were of two elements, only one had N, and none had Cu, Ru, Rh, Ir, B, C, O or two transition metals.", "doubts": ["In our lab check, glasses with 65% of Si or more came out too low, by up to sevenfold.", "Some of these results are doubtful; see the notes after them."], "results": {"r²SCAN": {"the residual resistivity, in µΩ·cm": 376, "the same from each cell alone, µΩ·cm": [461, 330, 338], "the same from η of 0.2 to 0.6 eV, µΩ·cm": 362, "states at the Fermi level, per eV and atom": 0.24}, "PBEsol": {"the residual resistivity, in µΩ·cm": 329, "the same from each cell alone, µΩ·cm": [398, 294, 294], "the same from η of 0.2 to 0.6 eV, µΩ·cm": 317, "states at the Fermi level, per eV and atom": 0.27}, "LDA": {"the residual resistivity, in µΩ·cm": 330, "the same from each cell alone, µΩ·cm": [400, 294, 295], "the same from η of 0.2 to 0.6 eV, µΩ·cm": 318, "states at the Fermi level, per eV and atom": 0.27}}, "the methods' range, as % of their mean": 14, "each element's rough share of the states at the Fermi level within the atoms' spheres, in r²SCAN, %": {"Ru": 56, "Si": 44}, "the relaxed cells, in PBEsol": {"density, g/cm³": 4.61, "shortest and typical distance from an atom of the first element to the nearest of the second, Å": {"Ru–Ru": [2.75, 2.95], "Ru–Si": [2.26, 2.37], "Si–Si": [2.29, 2.38]}}, "the first cell": {"vectors, Å": [[12.897, 0.0, 0.0], [0.0, 12.897, 0.0], [0.0, 0.0, 12.897]], "atoms, Å": [["Si", 11.96, 8.18, 5.08], ["Si", 1.93, 4.64, 4.3], ["Si", 2.9, 5.95, 11.15], ["Si", 4.7, 1.52, 8.75], ["Si", 2.27, 7.09, 9.09], ["Si", 7.4, 4.13, 11.0], ["Si", 12.81, 5.61, 9.28], ["Si", 0.38, 2.84, 2.2], ["Si", 7.9, 11.59, 0.45], ["Si", 2.37, 3.79, 9.95], ["Si", 5.47, 11.06, 9.53], ["Si", 5.54, 12.37, 6.11], ["Si", 1.88, 11.14, 5.41], ["Si", 8.87, 0.69, 12.23], ["Si", 11.11, 7.05, 7.99], ["Si", 10.35, 11.85, 1.56], ["Si", 2.91, 8.08, 12.37], ["Si", 8.61, 3.57, 4.32], ["Si", 7.17, 5.48, 0.3], ["Si", 10.07, 3.14, 12.01], ["Si", 8.35, 2.21, 7.57], ["Si", 9.18, 1.27, 4.06], ["Si", 5.96, 10.2, 12.14], ["Si", 4.34, 2.77, 10.82], ["Si", 10.65, 10.14, 11.18], ["Si", 7.19, 1.22, 5.69], ["Si", 7.69, 11.7, 8.59], ["Si", 6.65, 3.67, 2.19], ["Si", 2.05, 0.85, 5.59], ["Si", 12.25, 8.08, 1.16], ["Si", 6.26, 10.35, 1.71], ["Si", 12.51, 12.41, 0.95], ["Si", 9.01, 10.36, 4.46], ["Si", 5.26, 5.15, 7.28], ["Si", 6.68, 1.69, 11.37], ["Si", 3.78, 10.0, 4.26], ["Si", 4.28, 4.72, 3.63], ["Si", 11.79, 2.02, 0.41], ["Si", 1.61, 10.32, 2.56], ["Si", 10.02, 7.09, 11.99], ["Si", 1.28, 2.88, 12.78], ["Si", 6.02, 7.81, 6.82], ["Si", 7.81, 6.11, 6.16], ["Si", 4.72, 2.91, 6.82], ["Si", 9.71, 12.31, 7.63], ["Si", 12.84, 11.32, 11.28], ["Si", 4.6, 4.57, 1.27], ["Si", 9.72, 4.58, 6.75], ["Si", 2.39, 12.87, 12.87], ["Si", 7.97, 6.42, 10.6], ["Si", 12.04, 2.88, 4.35], ["Si", 9.66, 2.79, 1.86], ["Si", 1.78, 3.37, 6.34], ["Si", 8.14, 9.78, 10.82], ["Si", 5.65, 7.86, 11.01], ["Si", 10.79, 11.2, 5.85], ["Si", 10.56, 9.76, 2.71], ["Si", 5.3, 8.16, 3.85], ["Si", 7.48, 4.53, 8.59], ["Si", 1.32, 1.96, 8.48], ["Si", 2.45, 10.88, 7.8], ["Si", 3.03, 6.63, 1.47], ["Si", 9.31, 9.69, 0.16], ["Si", 2.62, 10.45, 12.69], ["Si", 12.58, 10.32, 3.93], ["Si", 2.46, 1.76, 2.76], ["Si", 12.22, 4.15, 7.25], ["Si", 10.96, 11.76, 9.5], ["Si", 0.2, 12.58, 3.27], ["Si", 11.01, 5.54, 1.57], ["Si", 1.8, 9.5, 9.91], ["Si", 7.57, 8.62, 8.83], ["Si", 4.74, 0.97, 3.77], ["Si", 12.7, 5.85, 5.56], ["Si", 9.2, 8.74, 7.01], ["Si", 0.24, 7.35, 3.18], ["Si", 0.36, 10.12, 0.49], ["Si", 0.99, 5.38, 1.06], ["Si", 6.36, 10.28, 5.01], ["Si", 10.34, 5.22, 9.67], ["Si", 5.9, 2.95, 4.39], ["Si", 3.5, 0.04, 7.31], ["Si", 4.69, 8.65, 8.86], ["Si", 11.24, 9.74, 8.04], ["Si", 6.99, 1.02, 9.12], ["Si", 0.18, 12.48, 7.09], ["Si", 6.97, 6.36, 3.16], ["Si", 3.82, 11.18, 1.66], ["Si", 11.8, 8.13, 10.78], ["Si", 11.33, 0.46, 4.96], ["Si", 5.16, 5.12, 10.71], ["Si", 3.15, 6.57, 4.97], ["Si", 10.63, 1.61, 7.61], ["Si", 5.93, 7.89, 1.52], ["Si", 0.64, 7.21, 12.19], ["Si", 8.02, 8.9, 2.53], ["Si", 3.95, 9.49, 6.61], ["Si", 11.37, 5.05, 12.11], ["Si", 6.44, 1.34, 1.46], ["Si", 10.56, 4.95, 4.19], ["Si", 1.46, 0.02, 9.84], ["Si", 3.62, 2.64, 0.29], ["Si", 10.75, 2.8, 9.68], ["Si", 5.13, 0.07, 12.16], ["Si", 10.97, 0.69, 11.06], ["Si", 2.84, 4.81, 7.87], ["Si", 7.67, 12.19, 3.49], ["Si", 1.25, 7.74, 6.6], ["Si", 2.5, 8.09, 3.28], ["Si", 3.6, 12.15, 10.5], ["Si", 0.09, 2.71, 10.46], ["Si", 9.37, 7.06, 3.58], ["Ru", 12.77, 4.95, 3.2], ["Ru", 0.35, 0.73, 11.94], ["Ru", 5.6, 6.19, 5.05], ["Ru", 8.7, 4.98, 2.29], ["Ru", 0.78, 4.85, 11.52], ["Ru", 4.2, 0.61, 1.42], ["Ru", 7.21, 12.03, 11.04], ["Ru", 8.85, 6.52, 8.33], ["Ru", 0.05, 9.99, 6.31], ["Ru", 7.59, 7.89, 12.45], ["Ru", 6.1, 6.63, 8.97], ["Ru", 7.94, 2.94, 0.13], ["Ru", 7.66, 8.34, 4.94], ["Ru", 3.71, 7.09, 7.21], ["Ru", 0.31, 10.99, 8.91], ["Ru", 4.86, 6.5, 12.82], ["Ru", 3.94, 9.69, 10.86], ["Ru", 3.47, 2.73, 4.74], ["Ru", 9.88, 7.78, 1.43], ["Ru", 2.55, 12.36, 3.53], ["Ru", 12.73, 1.86, 6.45], ["Ru", 0.12, 8.14, 8.7], ["Ru", 10.1, 6.84, 5.79], ["Ru", 6.25, 10.16, 7.38], ["Ru", 11.34, 1.27, 2.61], ["Ru", 8.66, 0.56, 1.76], ["Ru", 7.12, 3.79, 6.23], ["Ru", 5.31, 11.66, 3.51]]}, "notes_on_the_results": {"doubts": ["Above about 300 µΩ·cm, localisation and the functionals' too small gaps matter, so the true value may be far higher.", "A relaxation stopped early, with forces of up to 0.14 eV/Å and pressures of up to 0.1 GPa."]}, "run_times": ["melting and quenching, on the learned potential PET-MAD-XS, 3 runs (140 atoms): 1,417 to 1,472 s each on 4 vCPUs (Intel Xeon).", "relaxations with the learned potential PET-MAD, and not DFT, 3 runs (140 atoms): 30 to 42 s each on 4 vCPUs (Intel Xeon).", "PBEsol relaxation, in VASP, 9 runs (140 atoms): 329 to 1,948 s each on 32 vCPUs (AMD EPYC, Intel Xeon).", "r²SCAN single point with optical matrix elements, in VASP, 3 runs (140 atoms): 620 to 873 s each on 32 vCPUs (AMD EPYC, Intel Xeon).", "PBEsol single point with optical matrix elements, in VASP, 3 runs (140 atoms): 326 to 674 s each on 32 vCPUs (AMD EPYC, Intel Xeon).", "LDA single point with optical matrix elements, in VASP, 3 runs (140 atoms): 439 to 595 s each on 32 vCPUs (AMD EPYC)."]}